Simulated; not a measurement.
{"formula": "Sm2Ta2O7Cl2", "space_group": "C2/m", "property": "refractive index and optical absorption", "method": {"name": "r²SCAN by independent particles, moved to HSE06's gap, without excitons, local fields, phonons or spin–orbit coupling", "program": "our DFT code"}, "notes": ["The 4f electrons of Sm are held in the core, so every transition from or to them is missing, and the real crystal can absorb light below these onsets.", "The onsets share the error of HSE06's gap. In our tests on 35 oxides of early transition metals to which it gave over 4 eV, HSE06's gap was always wider than the measured one, mostly an edge of absorption, by 1.0 eV on average.", "The remaining notes are on the crystal's structure and ground state.", "Sm is calculated as trivalent, with its 4f electrons held in the core, so their moment and levels are left out. Its PAW file is pslibrary's, regenerated with an added f projector that was set by agreement with VASP.", "Sm's empty 4f level may really lie below the conduction band, and narrow the gap.", "The gap in r²SCAN is usually too narrow, unless a real 4f level lies inside it.", "The ground state's values with spin–orbit coupling are our DFT code's without it, plus the changes that VASP finds in r²SCAN, since our DFT code can't add it with our PAW files that hold 4f electrons in the core."], "caution": "Some of these results are doubtful; see the notes after them.", "structure": {"cell": {"a": 15.309, "b": 3.902, "c": 6.87, "beta": 113.84}, "sites": [["Sm", "4i", 0.3071, 0, 0.3369], ["Ta", "4i", 0.0348, 0, 0.2994], ["O", "2a", 0, 0, 0], ["O", "4i", 0.0819, 0, 0.6547], ["O", "4i", 0.1761, 0, 0.4333], ["O", "4i", 0.4532, 0, 0.6592], ["Cl", "4i", 0.3211, 0, 0.9342]], "relaxed_in": "r²SCAN", "starting_structure": "a calculated one from the Materials Project"}, "values": {"refractive_index_at_long_wavelengths": 2.07, "electronic_permittivity": 4.29, "refractive_index_at_589_nm": 2.11, "refractive_index_at_589_nm_by_polarisation": {"at 40° from c": 2.1, "at 16° from a": 2.11, "along b": 2.13}, "birefringence_at_long_wavelengths": 0.026, "birefringence_at_589_nm": 0.033, "abbe_number": 36, "onset_of_direct_absorption_at_1_per_μm_eV": 4.81, "onset_above_band_gap_eV": 0.15, "onset_of_direct_absorption_at_10_per_μm_eV": 5.64, "direct_absorption_at_589_nm_per_μm": 0, "efficiency_of_an_ideal_solar_cell_0.5_μm_thick_by_direct_absorption_percent": 0.0}, "ground_state": {"method": "r²SCAN", "program": "our DFT code", "energy_above_hull_meV_per_atom": 0, "magnetic_order_without_4f_moments": "none"}, "notes_on_the_results": {"notes": ["Every transition is moved up by 0.96 eV, which makes the least direct gap 4.72 eV, as in HSE06. The band gap in HSE06 is 4.67 eV, and without phonons nothing is absorbed between the two.", "The transition across r²SCAN's least direct gap, at Γ, is weak: its Kane energy 2|p|²/m is 0.15 eV, as a mean over polarisations. The first transition at that point whose mean Kane energy is 1 eV or more lies 0.84 eV higher.", "Some polarisation reaches 1 per μm at 4.73 eV, and at 5.23 eV all of them do, a spread of 0.50 eV. The first polarisation lies along b and the last at 19° from c, 90° apart.", "Up to 12 eV, the mean ε₂, smoothed, has peaks of 4.5 at 6.6 eV and 7.5 at 9.8 eV.", "Spin–orbit coupling, which is left out, narrows the least direct gap by an estimated 0.08 eV, and may move the onsets by as much."], "on_the_method": {"known_error": "We have no test with 4f electrons held in the core, and in our tests on 54 other crystals with direct gaps over 1.2 eV, it missed the refractive index measured below the gap by 3% on average."}}, "run_times": {"this_property": ["Our DFT code, HSE06 single point with band energies (13 atoms, 36 k-points, bands at 6 k-points): 76 s on 16 vCPUs (AMD EPYC).", "Our DFT code, r²SCAN single point with independent-particle optics, 2 runs (13 atoms, 80 k-points): 10 s (1 k-point for the optics, 44 empty bands) and 2.3 min (61 empty bands) on 4 vCPUs (AMD EPYC).", "Together these used 30 vCPU-minutes."]}}